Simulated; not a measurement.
{"formula": "Ba5Se4S", "space_group": "Immm", "property": "Seebeck coefficient against doping and temperature", "of": {"carriers": "electrons"}, "method": {"name": "Boltzmann equation at a constant relaxation time, on r²SCAN's bands with spin–orbit coupling and without rVV10", "program": "The DFT code and BoltzTraP2 26.3.1", "known_error": "In our only tests with gaps over 1 eV in r²SCAN, on three oxides and TiCoSb, whose gaps reach 2.2 eV, it fell short of all 14 measured coefficients, typically by a third. Our checks add no k-points between the lines that a note describes, so a value can occasionally be off by several times what they show, above all where many bands cross near an edge, as in a supercell."}, "notes": ["Each mass is that of one parabolic band with as many electrons and the same conductivity or Seebeck coefficient.", "The values without an axis are for grains of all orientations side by side.", "While one sign of carrier conducts, the coefficient depends on how the relaxation time changes with energy, and not on its length. The second set of values has scattering in proportion to the density of states, which in doped crystals missed measurements by more, nearly always falling short, and sometimes had the wrong sign.", "The highest power factor is sought among the dopings of 10¹⁷ to 10²¹ per cm³ that give the coefficient the carriers' own sign, and leave the Fermi level within 0.5 eV of the gap.", "Doping only moves the Fermi level in the static crystal's bands, which is crude at 10²¹ per cm³. Phonon drag and polarons are left out, and whether the crystal can be so doped or so heated isn't calculated.", "The remaining notes are on the crystal's structure and ground state.", "The gap in r²SCAN+rVV10 is typically 20 to 30% too narrow, by our tests."], "values": {"net_doping_per_cm3": [1e+18, 1e+19, 1e+20, 1e+21], "seebeck_coefficient_microvolt_per_K": {"300 K": [-497, -301, -125, -33], "600 K": [-588, -390, -202, -63], "900 K": [-642, -444, -251, -90]}, "seebeck_coefficient_with_scattering_by_density_of_states_microvolt_per_K": {"300 K": [-453, -259, -94, -20], "600 K": [-543, -346, -161, -39], "900 K": [-595, -397, -206, -59]}, "seebeck_coefficient_by_axis_microvolt_per_K": {"a": {"300 K": [-501, -305, -127, -32], "600 K": [-589, -391, -201, -62], "900 K": [-641, -443, -249, -90]}, "b": {"300 K": [-498, -302, -126, -33], "600 K": [-587, -390, -200, -64], "900 K": [-641, -443, -250, -91]}, "c": {"300 K": [-492, -296, -122, -34], "600 K": [-588, -391, -204, -64], "900 K": [-644, -447, -254, -89]}}, "conductivity_over_relaxation_time_1e18_per_ohm_m_s": {"300 K": [0.064, 0.64, 6.2, 58], "600 K": [0.062, 0.61, 6.1, 58], "900 K": [0.06, 0.6, 6.0, 57]}, "conductivity_over_relaxation_time_by_axis_1e18_per_ohm_m_s": {"a": {"300 K": [0.065, 0.65, 6.4, 59], "600 K": [0.063, 0.63, 6.3, 58], "900 K": [0.062, 0.62, 6.2, 58]}, "b": {"300 K": [0.068, 0.67, 6.6, 60], "600 K": [0.065, 0.65, 6.4, 60], "900 K": [0.064, 0.64, 6.3, 60]}, "c": {"300 K": [0.059, 0.59, 5.5, 56], "600 K": [0.056, 0.56, 5.5, 55], "900 K": [0.055, 0.55, 5.5, 54]}}, "fermi_level_above_the_conduction_band_bottom_eV": {"300 K": [-0.08, -0.02, 0.07, 0.33], "600 K": [-0.22, -0.1, 0.04, 0.33], "900 K": [-0.39, -0.21, -0.01, 0.32]}, "conductivity_mass_in_electron_masses": {"300 K": [0.44, 0.44, 0.46, 0.48], "600 K": [0.46, 0.46, 0.46, 0.49], "900 K": [0.47, 0.47, 0.47, 0.49]}, "seebeck_mass_in_electron_masses": {"300 K": [1.0, 1.0, 1.0, 1.1], "600 K": [1.0, 1.0, 1.0, 1.1], "900 K": [1.1, 1.1, 1.1, 1.1]}, "highest_power_factor_over_relaxation_time_1e10_W_per_m_K2_s": {"300 K": 9.7, "600 K": 28, "900 K": 51}, "doping_at_that_power_factor_per_cm3": {"300 K": 8e+19, "600 K": 3e+20, "900 K": 5e+20}, "seebeck_coefficient_at_that_power_factor_microvolt_per_K": {"300 K": -140, "600 K": -127, "900 K": -134}, "gap_of_these_bands_eV": 2.25}, "structure": {"cell": {"a": 4.64, "b": 6.57, "c": 23.216}, "sites": [["Ba", "2a", 0, 0, 0], ["Ba", "4i", 0, 0, 0.2007], ["Ba", "4i", 0, 0, 0.4036], ["Se", "4j", 0.5, 0, 0.0996], ["Se", "4j", 0.5, 0, 0.3016], ["S", "2d", 0.5, 0, 0.5]], "relaxed_in": "r²SCAN+rVV10", "starting_structure": "a calculated one from the Alexandria database"}, "ground_state": {"method": "r²SCAN+rVV10", "program": "dft", "energy_above_hull_meV_per_atom": 4, "magnetic_order": "none"}, "notes_on_the_results": {"notes": ["The bands have a gap of 2.25 eV, against a gap of 2.37 eV without spin–orbit coupling.", "Within 0.3 eV of their bottom, the conduction bands have minima at the zone-boundary point k = (0.5, 0, 0.5) (2 valleys), at the zone-boundary point k = (0, 0, 1) (one valley) and at a point near k = (0.44, 0, 0.01) (2 valleys, 0.11 eV higher). Here k is in the reciprocal axes of the conventional cell. Valleys with a barrier of under 15 meV between them count as one. Where two bands cross, the interpolation can make the crossing look like a valley.", "The sums count the calculated bands' states within 1.2 eV of the band edges, with BoltzTraP2's limit on the Fermi function's argument (fd._FD_XMAX) set to 60. For the second set, our script finds the mean squared velocity at each energy in bins of 0.005 meV, on up to eight randomly shifted k-meshes.", "BoltzTraP2 interpolated the bands from 794 k-points that symmetry leaves distinct, and misses further points near the edges by about 1 meV. The crystal's lattice planes lie up to 11.6 Å apart, so each k-point near a band edge was put on a line of 16 across the zone, at right angles to those planes. As a check, the sums were repeated with lines of half as many, and with a Fourier series that is smoother from one line to the next, each time with other random shifts. That changes the given tables of Seebeck coefficients and conductivities by 2% or less, with a coefficient's size taken as at least 86 μV/K and at most 500."]}, "run_times": {"this_property": ["r²SCAN single point, 2 runs (10 atoms): 9 s (25 k-points) and 16 s (120 k-points) on 4 vCPUs (AMD EPYC).", "r²SCAN single point with band energies, 2 runs (10 atoms, 25 k-points): 10 s (bands at 13 k-points) and 20 s (bands at 59 k-points) on 4 vCPUs (AMD EPYC).", "r²SCAN+SOC single point with band energies, 3 runs (10 atoms, 25 k-points): from 43 s (bands at 32 k-points) to 77 s (bands at 168 k-points) on 16 vCPUs (Intel Xeon), summing to 3.0 min.", "r²SCAN+SOC single point with band energies, 3 runs (10 atoms, 25 k-points): from 67 s (bands at 173 k-points) to 4.5 min (bands at 172 k-points) on 16 vCPUs (Intel Xeon), summing to 8.0 min.", "BoltzTraP2, band interpolation and Boltzmann transport, 3 runs (10 atoms, 17 bands): from 26 s (418 irreducible k-points) to 32 s (794 irreducible k-points) on 4 vCPUs (Intel Xeon), summing to 87 s.", "BoltzTraP2, band interpolation and search for valleys (10 atoms, 17 bands, 282 irreducible k-points): 2 s on 4 vCPUs (AMD EPYC).", "Together these used 3.1 vCPU-hours."]}}